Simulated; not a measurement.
{"formula": "Eu3(BO3)2F3", "space_group": "C2/c", "property": "refractive index and optical absorption", "method": {"name": "r²SCAN by independent particles, moved to HSE06's gap, without excitons, local fields, phonons or spin–orbit coupling", "program": "dft", "known_error": "We have no test on magnets, and in our tests on 54 other crystals with direct gaps over 1.2 eV, it missed the refractive index measured below the gap by 3% on average."}, "notes": ["Spin–orbit coupling, which is left out, splits a partly filled f shell, and may change the gap and this spectrum markedly.", "The onsets share the error of HSE06's gap. We have no test on trivalent europium, whose empty 4f level may set the gap, and in our tests on three chalcogenides of divalent europium, whose gaps start from 4f levels, HSE06 was 1 to 1.5 eV narrower than the measured gap.", "Coordinates of k are in the reciprocal axes of the conventional cell.", "The remaining notes are on the crystal's structure and ground state.", "r²SCAN puts Eu's filled 4f levels too high, which narrows the gap of a compound of divalent Eu or closes it, and its volume can be 5% too small. It also binds trivalent Eu too weakly, by about 0.6 eV for each Eu atom beyond its usual error, in our test against measurement.", "Beside the open 4f shell of trivalent Ce, Eu or Yb, the gap in r²SCAN usually opens at the 4f levels, and was 4 to 8 times too narrow in our tests on five oxides.", "r²SCAN can choose the wrong magnetic order, or give one to a crystal that really has none."], "caution": "The crystal's structure or ground state is in some doubt; see the notes after the results.", "structure": {"cell": {"a": 12.878, "b": 6.278, "c": 8.272, "beta": 97.67}, "sites": [["Eu", "4e", 0, 0.1048, 0.25], ["Eu", "8f", 0.1744, 0.3941, 0.68], ["B", "8f", 0.1797, 0.0944, 0.0222], ["O", "8f", 0.1507, 0.2264, 0.1408], ["O", "8f", 0.146, 0.1123, 0.859], ["O", "8f", 0.2416, 0.4478, 0.4274], ["F", "4e", 0, 0.4813, 0.25], ["F", "8f", 0.0524, 0.1799, 0.5338]], "relaxed_in": "r²SCAN", "starting_structure": "a calculated one from the Materials Project"}, "values": {"refractive_index_at_long_wavelengths": 1.93, "electronic_permittivity": 3.73, "refractive_index_at_589_nm": 2.07, "refractive_index_at_589_nm_by_polarisation": {"at 10° from a": 1.95, "along b": 1.97, "nearly perpendicular to the ab plane": 2.3}, "birefringence_at_long_wavelengths": 0.221, "birefringence_at_589_nm": 0.349, "abbe_number": 5.1, "onset_of_direct_absorption_at_1_per_μm_eV": 2.9, "onset_above_band_gap_eV": 0.02, "onset_of_direct_absorption_at_10_per_μm_eV": 2.9, "direct_absorption_at_589_nm_per_μm": 0, "efficiency_of_an_ideal_solar_cell_0.5_μm_thick_by_direct_absorption_percent": 5.8}, "ground_state": {"method": "r²SCAN", "program": "dft", "energy_above_hull_meV_per_atom": 31, "magnetic_order": "ferromagnetic"}, "notes_on_the_results": {"notes": ["Every transition is moved up by 2.66 eV, which makes the least direct gap 2.90 eV, as in HSE06. The band gap in HSE06 is 2.88 eV, and without phonons nothing is absorbed between the two.", "The transition across r²SCAN's least direct gap, at a point near k = (0.45, 0.01, −0.14), is forbidden or nearly so: its Kane energy 2|p|²/m is under 0.01 eV. No transition at that point up to 3.0 eV higher has a mean Kane energy of 1 eV. But absorption is strong just above that gap, so the transition across the least direct gap doesn't describe the edge.", "Up to 10 eV, the mean ε₂, smoothed by 0.1 eV, has a peak of 5.4 at 3.2 eV.", "The mean indices, the absorption, its onsets and the efficiency are from n and k averaged over the three principal polarisations, whose permittivities are the eigenvalues of the complex tensor. The electronic permittivity is the mean of those eigenvalues in the static limit, and so needn't be the mean index squared.", "Sunlight (AM1.5G) offers 2.6 mA/cm² above the band gap of 2.88 eV, of which a film 500 nm thick on a mirror, with no reflection at its front, absorbs 2.5. With only the radiative loss of a perfect absorber with that gap, a film's efficiency would be 5.8%. That is as uncertain as the absorption near the edge.", "The shift exceeds the gap that it corrects, so the strength of the absorption near the edge is uncertain. Where that absorption is strong, the index is uncertain too, even at long wavelengths. A first run for the transitions at the least direct gap, which isn't listed, settled in another electronic state. It was repeated from the ground state's saved density, and its time includes finding that density again. That density is from an SCF without the optical output, with a smearing of 0.05 eV, starting moments of up to 5.97 μB (the ground state's reach 5.97) and the setting mixing: {negative_modes: turned}. The listed iterations are the optical run's alone. In a magnet one shift for all transitions is crude, and those within an ion's own shell, which colour many such crystals, are missing. Local fields, which are strong in a molecule or a molecular ion, would lower the index most along its bonds, and can halve the birefringence. r²SCAN misplaces the f levels of Eu, so the transitions from or to them are unreliable.", "The remaining notes are on the crystal's structure and ground state.", "Its Eu has a moment of about 6 μB, which marks it as trivalent, or nearly so. The real trivalent ion has no moment in its ground state, since its orbital moment, which is left out here, cancels its spin. r²SCAN also puts its one empty majority-spin 4f level at or just above the Fermi level, which closes any real gap or makes it far too narrow."]}, "run_times": {"this_property": ["HSE06 single point with band energies (28 atoms, 30 k-points, bands at 9 k-points, spin-polarised): 2.6 min on 16 vCPUs (Intel Xeon).", "r²SCAN single point with independent-particle optics (28 atoms, 120 k-points, 60-point k-mesh for the optics, 280 bands, k·p interpolation between the k-points, spin-polarised): 3.8 min on 16 vCPUs (Intel Xeon).", "r²SCAN single point with independent-particle optics (28 atoms, 120 k-points, 1 k-point for the optics, 104 empty bands, spin-polarised): 7.4 min on 16 vCPUs (Intel Xeon).", "Together these used 3.7 vCPU-hours."]}}